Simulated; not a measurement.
{"formula": "ErMn2", "space_group": "P6_3/mmc", "property": "orbital make-up of the electronic states", "method": {"name": "r²SCAN, with Löwdin's projections of the states", "program": "our DFT code", "known_error": "In our tests on 61 crystals, our DFT code and VASP agreed within 0.05 eV on a centre and 1 point on a share nine times in ten, but another choice of orbitals often changes a share by 10 to 60% of itself, and typically moves a centre by 0.1 eV, or by 0.3 for an early metal's d and 0.7 for a metal's p."}, "notes": ["Our DFT code projects the states on free atoms' orbitals, made orthogonal by Löwdin's method, and our own script averages over energy, so counts and shares are approximate.", "A shell's centre is the mean energy of the middle 80% of its filled states, over all its element's atoms, and its marks are the means around their 10% and 90% points. Its count includes its share of the bonds, so a formally empty shell has one too.", "Energies are from the Fermi level, and states are counted down to −12 eV, or −17 for Er 5d. A shell may have gaps between its marks, so its centre is a mean and needn't be a level. Weight in a distant band can pull a mark far out, and the centre too.", "Densities of states are of both spins, and are converged to about 5%, except beside narrow peaks and in dips. Those at the Fermi level are averaged over about 0.1 eV, so beside a steep edge they take in its tail.", "The rest of the states lies in shells that aren't named, such as most elements' outer s, or in no orbital, as between the atoms. Most metals' empty p shells aren't projected on, so their neighbours' counts and shares take in part of that weight.", "The d shell of Er is wide enough to take in part of the neighbours' states, so its weight in the filled states and at the Fermi level can be too high.", "The remaining notes are on the crystal's structure and ground state.", "A real form can lie above another if it is made at high pressure or temperature. DFT can also misrank two forms, as r²SCAN puts rutile above anatase, and hcp Co above bcc.", "Er is calculated as trivalent, with its 4f electrons held in the core, so their moment and levels are left out. Its PAW file is pslibrary's, regenerated with an added f projector that was set by agreement with VASP.", "r²SCAN can give a metal moments that are too large, or that the real one lacks, and can choose the wrong order.", "r²SCAN's large moments on Mn made several metals' volumes over 5% too large in our tests."], "caution": "The crystal's structure or ground state is in some doubt; see the notes after the results.", "structure": {"cell": {"a": 5.479, "c": 8.979}, "sites": [["Er", "4f", "1/3", "2/3", 0.0622], ["Mn", "2a", 0, 0, 0], ["Mn", "6h", 0.8322, 0.6644, 0.25]], "relaxed_in": "r²SCAN", "starting_structure": "a measured one from the Crystallography Open Database"}, "values": {"filled_shells": {"Er 5d": {"electrons_per_atom": 2.4, "centre_eV": -1.71, "lower_mark_eV": -4.1, "upper_mark_eV": -0.2}, "Mn 3d": {"electrons_per_atom": 5.5, "centre_eV": -3.23, "lower_mark_eV": -4.1, "upper_mark_eV": -1.2}}, "states_at_the_fermi_level_per_eV_per_atom": 0.75, "mean_states_per_eV_per_atom_in_ranges_from_the_fermi_level": {"−1.5 to 0 eV": 0.81, "−0.3 to 0 eV": 0.96, "0 to 0.3 eV": 0.76, "0 to 1.5 eV": 1.19}, "shares_at_the_fermi_level_percent": {"Mn 3d": 46, "Er 5d": 32, "the rest": 21}, "states_at_the_fermi_level_per_eV_per_atom_of_its_element": {"Er 5d": 0.73, "Mn 3d": 0.52}}, "ground_state": {"method": "r²SCAN", "program": "our DFT code", "energy_above_hull_meV_per_atom": 11, "magnetic_order_without_4f_moments": "antiferromagnetic"}, "notes_on_the_results": {"notes": ["Within 1.5 eV of the Fermi level the density of states, per eV and atom and averaged over about 0.1 eV, is highest (1.60) at +0.85 eV. Within 1.5 eV of the Fermi level it is lowest (0.50) at the lower end of that range.", "The remaining notes are on the crystal's structure and ground state.", "Its volume ends 12% larger than in the measured structure from which it began, which is beyond the usual error.", "The crystal lies 11 meV per atom above another structure of this formula, one from the Materials Project in space group Fd-3m.", "A non-collinear magnetic order, of which none was calculated, is likely to be lower.", "In its magnetic order, a distortion strains the crystal by up to 0.5% and shifts atoms by up to 0.10 Å, which is averaged out in the structure that is given."]}, "run_times": {"this_property": ["Our DFT code, r²SCAN single point with density of states (24 atoms, 112 k-points, 672-point k-mesh for the density of states, spin-polarised): 13 min on 16 vCPUs (AMD EPYC)."]}}